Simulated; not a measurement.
{"formula": "IrPdIn2", "space_group": "P4/mmm", "property": "orbital make-up of the electronic states", "method": {"name": "r²SCAN, with Löwdin's projections of the states", "program": "our DFT code", "known_error": "In our tests on 61 crystals, our DFT code and VASP agreed within 0.05 eV on a centre and 1 point on a share nine times in ten, but another choice of orbitals often changes a share by 10 to 60% of itself, and typically moves a centre by 0.1 eV, or by 0.3 for an early metal's d and 0.7 for a metal's p."}, "notes": ["Our DFT code projects the states on free atoms' orbitals, made orthogonal by Löwdin's method, and our own script averages over energy, so counts and shares are approximate.", "A shell's centre is the mean energy of the middle 80% of its filled states, over all its element's atoms, and its marks are the means around their 10% and 90% points. Its count includes its share of the bonds, so a formally empty shell has one too.", "Energies are from the Fermi level, and states are counted down to −12 eV, or −17 for In 5s and In 5p. A shell may have gaps between its marks, so its centre is a mean and needn't be a level. Weight in a distant band can pull a mark far out, and the centre too.", "Densities of states are of both spins, and are converged to about 5%, except beside narrow peaks and in dips. Those at the Fermi level are averaged over about 0.1 eV, so beside a steep edge they take in its tail.", "The rest of the states lies in shells that aren't named, such as most elements' outer s, or in no orbital, as between the atoms. Most metals' empty p shells aren't projected on, so their neighbours' counts and shares take in part of that weight.", "These states are calculated without spin–orbit coupling, which would split In 5p and Ir 5d."], "structure": {"cell": {"a": 3.072, "c": 7.245}, "sites": [["Ir", "1a", 0, 0, 0], ["Pd", "1b", 0, 0, 0.5], ["In", "2h", 0.5, 0.5, 0.2448]], "relaxed_in": "r²SCAN", "starting_structure": "a calculated one from the Alexandria database"}, "values": {"filled_shells": {"Ir 5d": {"electrons_per_atom": 8.2, "centre_eV": -2.81, "lower_mark_eV": -5.1, "upper_mark_eV": -1.3}, "Pd 4d": {"electrons_per_atom": 9.4, "centre_eV": -3.44, "lower_mark_eV": -5.0, "upper_mark_eV": -2.1}, "In 5s": {"electrons_per_atom": 1.0, "centre_eV": -7.19, "lower_mark_eV": -9.7, "upper_mark_eV": -3.5}, "In 5p": {"electrons_per_atom": 2.1, "centre_eV": -4.46, "lower_mark_eV": -8.4, "upper_mark_eV": -1.1}}, "states_at_the_fermi_level_per_eV_per_atom": 0.22, "mean_states_per_eV_per_atom_in_ranges_from_the_fermi_level": {"−1.5 to 0 eV": 0.36, "−0.3 to 0 eV": 0.23, "0 to 0.3 eV": 0.23, "0 to 1.5 eV": 0.36}, "shares_at_the_fermi_level_percent": {"In 5p": 38, "Ir 5d": 26, "Pd 4d": 17, "In 5s": 8, "the rest": 11}, "states_at_the_fermi_level_per_eV_per_atom_of_its_element": {"Ir 5d": 0.22, "Pd 4d": 0.15, "In 5s": 0.033, "In 5p": 0.16}}, "ground_state": {"method": "r²SCAN", "program": "our DFT code", "energy_above_hull_meV_per_atom": 35, "magnetic_order": "none"}, "notes_on_the_results": {"notes": ["Within 1.5 eV of the Fermi level the density of states, per eV and atom and averaged over about 0.1 eV, is highest (0.84) at the lower end of that range. Within 1.5 eV of the Fermi level it is lowest (0.22) at the Fermi level."]}, "run_times": {"this_property": ["Our DFT code, r²SCAN single point with density of states (4 atoms, 720 k-points, 3,969-point k-mesh for the density of states): 17 s on 4 vCPUs (AMD EPYC)."]}}